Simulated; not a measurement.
{"formula": "MoO2Cl2·H2O", "space_group": "Pmn2_1", "property": "second-order optical susceptibility", "method": {"name": "r²SCAN perturbation theory to third order, for the electrons at low frequency with the ions held, on the structure from r²SCAN+rVV10", "program": "The DFT code, with our own scripts for the figures over directions", "known_error": "In our tests on 17 crystals with gaps over 1.5 eV in r²SCAN, a main entry was typically 15% from the one measured with infrared light and at worst 3 times it, in NaNO₂, and small entries were far rougher."}, "notes": ["The response has local fields but no excitons, and keeps r²SCAN's own gap, which is about 2.7 eV on its k-mesh, though a mesh can miss the band edges.", "d is half of χ⁽²⁾, in Voigt's notation with x, y and z along a, b and c. Symmetry, and Kleinman's at low frequency, gives the entries that aren't listed, and all change sign in the inverted crystal.", "A powder's d is Kurtz and Perry's root mean square over orientations, which ignores phase matching. The largest d is a size, without its sign.", "Miller's ratio is the powder's d over the cube of the mean linear susceptibility.", "The groups that contain hydrogen are held in one orientation here. In a real crystal such groups often turn or are disordered, which can average their share of the effect away.", "The remaining notes are on the crystal's structure and ground state.", "The gap in r²SCAN+rVV10 is typically 20 to 30% too narrow, by our tests."], "structure": {"cell": {"a": 9.088, "b": 3.864, "c": 6.831}, "sites": [["Mo", "2a", 0, 0.1929, 0], ["O", "2a", 0, 0.2403, 0.2435], ["O", "2a", 0, 0.2476, 0.6676], ["O", "2a", 0, 0.7458, 0.9695], ["H", "4b", 0.0858, 0.3271, 0.5963], ["Cl", "4b", 0.2504, 0.2696, 0.9376]], "relaxed_in": "r²SCAN+rVV10", "starting_structure": "a calculated one from the Materials Project"}, "values": {"powder_d_pm_per_V": 2.05, "largest_d_with_pump_and_harmonic_polarised_alike_pm_per_V": 2.75, "light_polarised_for_that_d": "at θ = 48° from z and φ = 0° from x", "d_pm_per_V": {"d31": -2.06, "d33": -1.57, "d32": -1.49}, "refractive_indices_for_light_polarised": {"along a": 1.963, "along b": 1.991, "along c": 1.699}, "miller_ratio_pm_per_V": 0.121}, "ground_state": {"method": "r²SCAN+rVV10", "program": "dft", "energy_above_hull_meV_per_atom": 0, "magnetic_order": "none"}, "run_times": {"this_property": ["r²SCAN DFPT Raman tensors and χ⁽²⁾ with their ground state (16 atoms, 72 k-points, further k-points of its own for the field's response): 43 s on 16 vCPUs (AMD EPYC)."]}}